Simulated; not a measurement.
{"title": "The residual resistivity of TiSi2 (C54) with B on sites of Si, 2.9 for each 100 of all its sites, which is 4% of its Si sites", "composition, at.%": {"Ti": 33.3, "Si": 63.8, "B": 2.9}, "the perfect crystal": "TiSi2 (C54), Fddd (70)", "series": ["The residual resistivity of TiSi2 (C54) with B on sites of Si", "The residual resistivity of TiSi2 (C54) with defects, about 3 for each 100 of all the crystal's sites", "The residual resistivity of silicides with B on sites of Si, about 3 for each 100 of all the crystal's sites"], "method": "The Kubo–Greenwood formula, summed by our own script on the levels and velocities of plane-wave PAW DFT in VASP 6.6.1, in r²SCAN, PBEsol and LDA, all on structures that PBEsol relaxed at 520 eV on 2×2×2 k-points. Each method has one self-consistent run on each cell, on 8 other inequivalent k-points, at 400 eV, with a Gaussian smearing of 0.1 eV and the PBE PAW datasets B, Si and Ti_pv. The runs have no spin, and no moments were tried. A periodic cell conducts perfectly by itself, so each one's conductivity, as a mean over directions, was summed with an added scattering rate η of 0.1 to 0.5 eV (a Lorentzian's half width), and fitted to 1/(ρ + aη) + cη. The result is the cells' mean ρ, and the extrapolation is our own. The atoms are at rest, so it leaves out phonons, as well as grain boundaries, surfaces, spin–orbit coupling and localisation beyond the cell.", "structures found by": "Three supercells of different shapes each had 70 Ti and 140 Si sites. In each, 6 random Si atoms were replaced by B. Each cell was shaken and relaxed on the learned potential PET-MAD, and PBEsol then relaxed its atoms and its cell. The disorder is frozen in, and wasn't annealed. We didn't calculate whether the crystal would hold so much, or would hold it in this form, so a real film may instead have other defects, clusters or a second phase.", "our tests": "We compared about 680 of our results with about 3 defects for each 100 sites, in PBEsol, with the dilute limit by another method and program, which they needn't match exactly. In hosts with ample carriers, about 530 defects with no spin gave a median of 0.99 times that limit, with four fifths between 0.78 and 1.22 times, and all between 0.3 and 2.5. Another 70 weak scatterers, whose limit is under 5 µΩ·cm, gave 0.8 to 2.3 times, and 34 that were run with spin 0.2 to 1.9. In semimetals and other hosts with few carriers, 46 gave 0.1 to 3.3 times. That leaves out the cases that we call unresolved and ten whose guests lay in another place, and no larger amount was compared. The functionals share these errors, so their spread is no bound on them.", "lab check": "This method narrowly passed its lab check on crystals. r²SCAN (or PBEsol, for three with moments) was off by a factor of 1.32 on average, where our limit for passing is 1.35, against the measured residual resistivities of 21 crystals with 2 to 26% of vacancies or solutes. It gave 0.6 to 1.3 times the measured value, but 3.5 times for one nitride whose perfect crystal is unstable. It put in the right order all ten pairs that differ only in amount, and whose measured values differ by over 20%. None had interstitials or exchanged atoms, and none was of NiAl, TiN, Ru, Mo, Rh or Ir.", "doubts": ["The perfect crystal should give zero, but gives 1.1 µΩ·cm in r²SCAN, 1.4 µΩ·cm in PBEsol and 1.4 µΩ·cm in LDA, as the fit can take low transitions between a crystal's own bands for scattering. This value may be too high by about as much.", "Some of these results are doubtful; see the notes after them."], "the methods' range, as % of their mean": 1, "each element's rough share of the states at the Fermi level within the atoms' spheres, in r²SCAN, %": {"Ti": 82, "Si": 17, "B": 1}, "the first cell": {"vectors, Å": [[-4.756, -12.218, 4.233], [4.768, 4.073, 12.712], [-11.88, 8.139, 4.224]], "atoms, Å": [["B", -15.36, -3.4, 10.63], ["B", -1.22, -0.68, 10.58], ["B", -2.4, -1.32, 4.24], ["B", -8.31, -8.86, 6.35], ["B", -9.29, 8.24, 9.9], ["B", -10.99, -2.17, 17.54], ["Si", -3.58, -8.96, 6.35], ["Si", -14.36, -2.7, 12.51], ["Si", -2.38, -5.42, 8.47], ["Si", -3.58, -3.39, 6.35], ["Si", -3.48, -0.75, 6.23], ["Si", -2.39, -2.77, 8.45], ["Si", -2.37, 2.72, 8.46], ["Si", -1.2, 0.71, 6.35], ["Si", -1.19, 3.37, 6.34], ["Si", 0.0, 1.33, 8.43], ["Si", -4.73, -5.42, 12.71], ["Si", -3.56, -7.44, 10.58], ["Si", -3.55, -4.77, 10.59], ["Si", -2.36, -6.85, 12.72], ["Si", -2.27, -1.3, 12.56], ["Si", -1.19, -3.28, 10.59], ["Si", 0.02, -2.76, 12.7], ["Si", 0.02, 2.72, 12.7], ["Si", 1.18, 0.65, 10.51], ["Si", 1.22, 3.36, 10.59], ["Si", 2.37, 1.34, 12.67], ["Si", -2.44, -5.38, 17.09], ["Si", -1.16, -7.43, 14.87], ["Si", -1.2, -4.8, 14.86], ["Si", -4.67, -10.94, 4.4], ["Si", -4.75, -5.41, 4.22], ["Si", 1.19, -3.37, 14.83], ["Si", 1.2, -0.68, 14.8], ["Si", -2.38, -6.8, 4.23], ["Si", -1.2, -3.35, 2.09], ["Si", -1.28, -0.7, 2.25], ["Si", -11.95, 5.45, 8.42], ["Si", -4.78, -9.49, 8.48], ["Si", -5.91, 0.7, 6.33], ["Si", -5.91, 3.35, 6.32], ["Si", -4.72, 1.32, 8.46], ["Si", -9.51, -5.39, 12.71], ["Si", -3.55, 4.77, 6.34], ["Si", -8.31, -4.78, 10.59], ["Si", -2.37, 5.4, 8.47], ["Si", -7.09, -1.35, 12.68], ["Si", -5.93, -3.37, 10.59], ["Si", -5.92, -0.7, 10.56], ["Si", -4.71, -2.74, 12.7], ["Si", -4.73, 2.74, 12.7], ["Si", -3.5, 0.66, 10.6], ["Si", -3.55, 3.36, 10.58], ["Si", -2.36, 1.34, 12.71], ["Si", -2.36, 6.81, 12.7], ["Si", -1.17, 4.76, 10.58], ["Si", -5.91, -4.78, 14.84], ["Si", 0.0, 5.38, 12.7], ["Si", -4.71, -1.34, 16.93], ["Si", -3.55, -3.37, 14.83], ["Si", -3.52, -0.72, 14.78], ["Si", -2.34, -2.74, 16.92], ["Si", -7.11, -1.33, 4.22], ["Si", -1.14, 0.71, 14.81], ["Si", -1.16, 3.38, 14.81], ["Si", -4.71, -2.7, 4.24], ["Si", -4.64, 2.75, 4.09], ["Si", -3.58, 0.86, 2.11], ["Si", -2.36, 1.15, 4.23], ["Si", -7.14, -5.43, 8.46], ["Si", -5.98, -7.5, 6.32], ["Si", -5.95, -4.8, 6.34], ["Si", -4.77, -6.84, 8.45], ["Si", -4.73, -1.32, 8.43], ["Si", -8.31, 4.79, 6.35], ["Si", -13.11, -4.71, 10.63], ["Si", -7.12, 5.41, 8.48], ["Si", -11.89, -1.38, 12.74], ["Si", -10.7, -3.38, 10.63], ["Si", -10.7, -0.71, 10.59], ["Si", -9.51, -2.72, 12.75], ["Si", -9.5, 2.75, 12.7], ["Si", -8.31, 0.7, 10.58], ["Si", -8.31, 3.38, 10.58], ["Si", -7.12, 1.34, 12.7], ["Si", -7.11, 6.8, 12.71], ["Si", -5.93, 4.8, 10.59], ["Si", -5.95, 7.48, 10.62], ["Si", -4.73, 5.41, 12.7], ["Si", -9.32, -1.24, 16.85], ["Si", -8.28, -3.37, 14.85], ["Si", -8.25, -0.68, 14.77], ["Si", -7.07, -2.74, 16.96], ["Si", -7.11, 2.74, 16.94], ["Si", -5.91, 0.71, 14.82], ["Si", -5.92, 3.37, 14.82], ["Si", -4.72, 1.33, 16.94], ["Si", -9.5, 2.74, 4.23], ["Si", -3.54, 4.77, 14.82], ["Si", -3.54, 7.45, 14.83], ["Si", -7.11, 1.34, 4.22], ["Si", -11.9, -5.41, 8.48], ["Si", -10.65, -7.49, 6.38], ["Si", -10.69, -4.8, 6.35], ["Si", -9.51, -6.81, 8.48], ["Si", -9.5, -1.33, 8.47], ["Si", -8.31, -3.4, 6.35], ["Si", -8.31, -0.71, 6.34], ["Si", -7.12, -2.74, 8.47], ["Si", -7.11, 2.75, 8.45], ["Si", -13.08, 0.7, 10.58], ["Si", -1.2, -4.77, 6.34], ["Si", -11.88, 1.31, 12.7], ["Si", -0.16, -1.32, 8.65], ["Si", -10.73, 4.77, 10.56], ["Si", 0.99, -0.81, 6.5], ["Si", -9.53, 5.42, 12.69], ["Si", 2.41, 2.7, 8.44], ["Si", -13.07, -0.69, 14.81], ["Si", 0.0, -5.41, 12.73], ["Si", -10.68, 0.7, 14.83], ["Si", -10.7, 3.37, 14.82], ["Si", -9.49, 1.34, 16.96], ["Si", -9.49, 6.82, 16.92], ["Si", -8.31, 4.79, 14.81], ["Si", -8.32, 7.48, 14.77], ["Si", -7.11, 5.4, 16.93], ["Si", -7.16, 10.88, 16.95], ["Si", -5.94, 8.75, 14.87], ["Si", -10.71, -0.68, 19.13], ["Si", -9.53, 5.42, 4.23], ["Si", -14.25, -1.32, 8.46], ["Si", -8.3, 0.7, 19.09], ["Si", -13.07, -0.7, 6.34], ["Si", -11.87, -2.74, 8.48], ["Si", -11.89, 2.74, 8.46], ["Si", -10.69, 0.71, 6.34], ["Si", -10.7, 3.4, 6.35], ["Si", -9.5, 1.34, 8.47], ["Si", -9.48, 6.73, 8.43], ["Ti", -1.18, -6.1, 10.59], ["Ti", -2.38, -8.16, 8.47], ["Ti", -1.16, 1.98, 10.58], ["Ti", -2.36, -0.03, 8.49], ["Ti", -3.54, -6.11, 14.85], ["Ti", 0.02, 4.05, 8.47], ["Ti", -1.18, -2.03, 14.8], ["Ti", -2.35, -4.08, 12.7], ["Ti", -3.54, -1.99, 2.16], ["Ti", 0.0, -0.02, 12.62], ["Ti", -5.95, -10.2, 6.39], ["Ti", 2.39, 4.07, 12.74], ["Ti", -3.57, -6.13, 6.35], ["Ti", -4.75, -8.16, 4.24], ["Ti", -1.22, -2.03, 6.31], ["Ti", -2.38, -4.02, 4.22], ["Ti", 1.21, 1.99, 6.31], ["Ti", 0.05, 0.0, 4.22], ["Ti", -3.56, 6.12, 10.58], ["Ti", -4.75, 4.07, 8.46], ["Ti", -5.92, -2.04, 14.82], ["Ti", -7.12, -4.07, 12.71], ["Ti", -3.54, 2.04, 14.82], ["Ti", -4.74, 0.0, 12.69], ["Ti", -1.17, 6.12, 14.8], ["Ti", -2.36, 4.07, 12.7], ["Ti", -8.32, -6.17, 6.35], ["Ti", -4.7, -4.1, 17.0], ["Ti", -5.94, -2.04, 6.34], ["Ti", -7.12, -4.07, 4.21], ["Ti", -3.56, 2.03, 6.31], ["Ti", -4.73, -0.01, 4.2], ["Ti", -5.93, -6.11, 10.58], ["Ti", -7.15, -8.19, 8.41], ["Ti", -3.55, -2.03, 10.56], ["Ti", -4.76, -4.09, 8.46], ["Ti", -10.72, -2.07, 14.94], ["Ti", -11.95, -4.05, 12.77], ["Ti", -8.31, 2.04, 14.82], ["Ti", -9.5, 0.0, 12.7], ["Ti", -5.92, 6.11, 14.81], ["Ti", -7.12, 4.08, 12.7], ["Ti", -8.31, -2.05, 19.06], ["Ti", -4.74, 8.19, 12.73], ["Ti", -10.69, -2.04, 6.35], ["Ti", -7.1, 0.01, 16.95], ["Ti", -8.31, 2.04, 6.34], ["Ti", -4.73, 4.07, 16.94], ["Ti", -5.94, 6.11, 6.36], ["Ti", -7.13, 4.08, 4.23], ["Ti", -8.32, -2.04, 10.6], ["Ti", -9.51, -4.07, 8.48], ["Ti", -5.93, 2.03, 10.58], ["Ti", -7.12, 0.01, 8.45], ["Ti", 1.19, -2.03, 10.6], ["Ti", -0.01, -4.07, 8.48], ["Ti", -8.25, 10.16, 14.77], ["Ti", -9.45, 8.18, 12.57], ["Ti", -10.69, 2.01, 19.08], ["Ti", -11.86, -0.06, 16.94], ["Ti", -13.07, 2.04, 6.34], ["Ti", -9.49, 4.07, 16.93], ["Ti", -10.71, 6.18, 6.35], ["Ti", -7.13, 8.13, 16.94], ["Ti", -13.07, -2.03, 10.56], ["Ti", -14.28, -4.06, 8.53], ["Ti", -10.7, 2.04, 10.58], ["Ti", -11.88, 0.0, 8.46], ["Ti", -8.32, 6.16, 10.59], ["Ti", -9.51, 4.08, 8.47]]}, "notes_on_the_results": {"doubts": ["In r²SCAN, PBEsol and LDA the cells differ so much that the value is over 15% unsure.", "In r²SCAN, PBEsol and LDA a higher range of η moves the value by over 20%."]}, "run_times": ["relaxations with the learned potential PET-MAD, and not DFT, 4 runs (210 atoms): 32 to 44 s each on 4 vCPUs (AMD EPYC, Intel Xeon).", "PBEsol relaxation, in VASP, 4 runs (210 atoms): 850 to 3,983 s each on 32 vCPUs (AMD EPYC).", "r²SCAN single point with optical matrix elements, in VASP, 6 runs (210 atoms): 1,376 to 3,265 s each on 32 vCPUs (AMD EPYC, Intel Xeon).", "PBEsol single point with optical matrix elements, in VASP, 6 runs (210 atoms): 994 to 2,317 s each on 32 vCPUs (AMD EPYC, Intel Xeon).", "LDA single point with optical matrix elements, in VASP, 6 runs (210 atoms): 929 to 2,144 s each on 32 vCPUs (AMD EPYC, Intel Xeon)."]}